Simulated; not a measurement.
{"material": "amorphous Sn₆₂Ga₂₆W₁₂ oxide", "nominal_atomic_percent": {"Ga": 8.7, "O": 66.56, "Sn": 20.74, "W": 4.01}, "how_its_cells_were_made": "The learned potential PET-MAD-S 1.6 cooled 6 melts of about 100 atoms (starting temperature 3300 to 3500 K) at 72 to 78 K/ps, with its pressure corrected to DFT's, to 45% of their starting temperature, and then to 300 K in a few ps. VASP, in r²SCAN+rVV10 without spin, then relaxed each glass's atoms and volume at 0 K. Springs kept the hot anions from pairing. So fast a quench leaves more disorder than a real glass has, and the composition may really crystallise or unmix.", "cell": "Number 3 of 6. One cell's values scatter about the glass's.", "atoms_in_the_cell": {"Ga": 8, "O": 66, "Sn": 21, "W": 4}, "structure": {"method": "A learned potential's quench, last relaxed in r²SCAN+rVV10 by our DFT code.", "cubic_cell_side_angstrom": 10.866, "positions_angstrom": {"Ga": [[10.53, 6.41, 8.9], [9.61, 10.19, 9.66], [3.33, 8.75, 1.94], [3.98, 1.05, 9.28], [6.38, 8.49, 6.03], [0.27, 8.71, 6.95], [10.77, 1.98, 3.84], [7.56, 6.07, 3.46]], "O": [[1.36, 2.86, 7.0], [7.92, 8.91, 1.96], [1.72, 2.4, 3.99], [5.23, 0.83, 10.56], [9.08, 7.21, 8.04], [3.87, 2.1, 2.05], [0.57, 9.85, 10.36], [8.67, 4.87, 6.49], [6.95, 3.02, 9.8], [9.22, 6.53, 4.04], [6.56, 2.98, 6.91], [9.02, 2.56, 8.09], [6.63, 3.49, 1.84], [8.25, 0.41, 4.15], [4.96, 9.4, 1.33], [9.27, 2.72, 3.02], [10.83, 5.87, 10.65], [0.03, 7.02, 5.99], [2.99, 4.91, 6.98], [7.97, 5.81, 9.73], [7.22, 1.09, 1.91], [3.72, 8.25, 8.41], [3.37, 2.84, 9.47], [0.31, 4.33, 5.07], [5.86, 5.65, 7.95], [4.32, 6.83, 1.98], [7.42, 4.34, 4.16], [10.69, 0.26, 2.97], [10.04, 10.08, 7.79], [7.01, 6.67, 5.71], [2.16, 10.24, 2.39], [2.31, 4.64, 1.08], [8.58, 8.66, 10.09], [10.06, 1.8, 5.59], [2.43, 0.79, 0.04], [0.0, 5.0, 2.36], [9.64, 0.18, 0.58], [3.33, 8.38, 3.76], [6.15, 7.4, 3.61], [5.44, 1.19, 8.1], [6.08, 7.59, 10.48], [2.91, 10.6, 8.38], [4.88, 0.08, 3.45], [0.9, 3.39, 10.15], [1.98, 8.49, 6.19], [7.53, 0.7, 6.8], [6.63, 8.37, 7.92], [10.72, 9.71, 5.34], [0.72, 2.42, 1.5], [4.9, 4.96, 5.04], [6.23, 2.08, 4.32], [8.19, 8.9, 5.75], [0.81, 7.85, 8.57], [4.55, 7.64, 6.05], [2.56, 10.72, 5.18], [2.44, 5.55, 4.24], [9.11, 3.91, 0.48], [0.17, 4.9, 8.03], [3.89, 2.24, 5.47], [5.09, 4.87, 10.82], [7.33, 6.1, 1.62], [2.71, 7.96, 0.32], [8.04, 0.44, 9.41], [2.86, 5.79, 9.31], [0.75, 7.82, 3.13], [5.32, 10.14, 6.04]], "Sn": [[5.69, 1.32, 6.09], [9.12, 10.77, 5.92], [10.2, 3.54, 6.71], [6.57, 4.79, 6.22], [5.28, 0.56, 1.57], [3.29, 1.15, 3.83], [6.27, 7.89, 1.63], [2.39, 3.8, 5.39], [2.16, 8.97, 9.54], [8.94, 6.92, 6.03], [3.54, 9.54, 6.68], [1.47, 9.28, 4.23], [4.09, 6.41, 7.73], [0.76, 0.33, 1.08], [8.71, 10.62, 2.34], [1.97, 4.03, 8.55], [0.39, 6.11, 4.05], [4.24, 6.62, 4.15], [7.03, 4.62, 0.18], [2.63, 2.73, 0.56], [3.55, 5.98, 0.33]], "W": [[10.81, 4.31, 0.72], [7.46, 7.54, 9.28], [7.41, 1.84, 8.53], [7.47, 2.68, 3.18]]}}, "density": {"method": "The volume that VASP's r²SCAN+rVV10 gave after the learned potential's quench.", "known_error": "It was 4% from the measured density (root mean square) in 45 oxide glasses and dense films.", "g_per_cm3": 6.27}, "thermal_conductivity": {"method": "Calculated by the harmonic theory of Allen and Feldman, in r²SCAN+rVV10 without spin, by our plane-wave PAW DFT code. That relaxed the cell's atoms again at its volume, to 0.003 eV/Å, and found its force constants by perturbation theory, at 500 eV and Γ. They were interpolated to 4×4×4 wavevectors, with the long-ranged forces of the Born charges. A mode's diffusivity sums its couplings to the others by the heat flux, and we gave that sum's delta function a Gaussian's standard deviation of 1.1 meV, which is four spacings of the lower half of the modes. The modes have Bose–Einstein statistics, and the structure is frozen at every temperature. Anharmonicity, the long free paths of sound waves, any electrons' heat and a film's interfaces are left out.", "known_error": "It usually reads low, and it failed its check on films. For about 55 bulk oxide glasses at room temperature, it gave a median 0.8 of the measured value, and 0.65 to 1.1 for eight in ten. About a quarter of those were measured as diffusivities, which we multiplied by our own heat capacities. For 19 oxide and nitride films the median was 0.8 too, but that range was 0.5 to 1.6, and it predicted the changes between one laboratory's films no better than assuming none. In–Zn and In–Ga–Zn oxides read 0.45 to 0.75, and no oxide of Hf or Zr could be checked. Other temperatures are nearly unchecked, and the cold values can be much lower still, as Si₃N₄'s was at 100 K.", "at_300_k_w_per_m_k": 0.748, "along_x_y_and_z_at_300_k_w_per_m_k": [0.718, 0.718, 0.809], "by_temperature_w_per_m_k": {"100 K": 0.407, "150 K": 0.543, "200 K": 0.636, "250 K": 0.702, "300 K": 0.748, "400 K": 0.806, "500 K": 0.838, "600 K": 0.858}}, "dielectric_response": {"method": "Perturbation theory in r²SCAN+rVV10 by our DFT code, on a shifted 2×2×2 mesh, with the ions' part from the harmonic modes at Γ. One soft mode can dominate that part in a cell.", "known_error": "These weren't themselves checked against measurements. In 356 oxide cells both constants were a median 2% above those of a method in VASP, whose static constant erred by about 25% against measured oxides. That one was 1.6 to 1.8 times too high for five of nine films with much La or Zr, and only 0.4 to 0.6 of the four highest measured constants, those of Nb₂O₅, SrTa₂O₆, LaLuO₃ and a bismuth borate.", "electronic_dielectric_constant": 4.06, "static_dielectric_constant": 13.4, "mean_born_charges_e": {"Ga": 3.27, "O": -2.07, "Sn": 4.16, "W": 5.76}}, "run_times": ["r²SCAN+rVV10 relaxation, perturbation theory with a field and Allen–Feldman sums in our DFT code (99 atoms): 688 s on 16 vCPUs (AMD EPYC)."]}